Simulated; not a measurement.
{"formula": "BaAgAl2", "space_group": "Cmcm", "property": "orbital make-up of the electronic states", "method": {"name": "r²SCAN, with Löwdin's projections of the states", "program": "our DFT code", "known_error": "In our tests on 61 crystals, our DFT code and VASP agreed within 0.05 eV on a centre and 1 point on a share nine times in ten, but another choice of orbitals often changes a share by 10 to 60% of itself, and typically moves a centre by 0.1 eV, or by 0.3 for an early metal's d and 0.7 for a metal's p."}, "notes": ["Our DFT code projects the states on free atoms' orbitals, made orthogonal by Löwdin's method, and our own script averages over energy, so counts and shares are approximate.", "A shell's centre is the mean energy of the middle 80% of its filled states, over all its element's atoms, and its marks are the means around their 10% and 90% points. Its count includes its share of the bonds, so a formally empty shell has one too.", "Energies are from the Fermi level, and states are counted down to −12 eV, or −17 for Ba 5p and Al 3p. A shell may have gaps between its marks, so its centre is a mean and needn't be a level. Weight in a distant band can pull a mark far out, and the centre too.", "Densities of states are of both spins, and are converged to about 5%, except beside narrow peaks and in dips. Those at the Fermi level are averaged over about 0.1 eV, so beside a steep edge they take in its tail.", "The rest of the states lies in shells that aren't named, such as most elements' outer s, or in no orbital, as between the atoms. Most metals' empty p shells aren't projected on, so their neighbours' counts and shares take in part of that weight.", "The empty d shell of Ba is projected on for the shares, and not for the counts.", "The d shell of Ba is wide enough to take in part of the neighbours' states, so its weight at the Fermi level can be too high.", "These states are calculated without spin–orbit coupling, which would split Ba 5p."], "values": {"filled_shells": {"Ba 5p": {"electrons_per_atom": 6.0, "centre_eV": -14.01, "lower_mark_eV": -14.3, "upper_mark_eV": -13.8}, "Ag 4d": {"electrons_per_atom": 9.7, "centre_eV": -5.82, "lower_mark_eV": -6.6, "upper_mark_eV": -4.9}, "Al 3p": {"electrons_per_atom": 2.6, "centre_eV": -2.46, "lower_mark_eV": -6.7, "upper_mark_eV": -0.4}}, "states_at_the_fermi_level_per_eV_per_atom": 0.47, "mean_states_per_eV_per_atom_in_ranges_from_the_fermi_level": {"−1.5 to 0 eV": 0.53, "−0.3 to 0 eV": 0.48, "0 to 0.3 eV": 0.42, "0 to 1.5 eV": 0.41}, "shares_at_the_fermi_level_percent": {"Al 3p": 49, "Ba 5d": 34, "Ag 4d": 3, "the rest": 13}, "states_at_the_fermi_level_per_eV_per_atom_of_its_element": {"Ba 5d": 0.64, "Ag 4d": 0.064, "Al 3p": 0.46}}, "structure": {"cell": {"a": 4.383, "b": 12.587, "c": 7.574}, "sites": [["Ba", "4c", 0, 0.0421, 0.25], ["Ag", "4c", 0, 0.7684, 0.25], ["Al", "8f", 0, 0.315, 0.0663]], "relaxed_in": "r²SCAN", "starting_structure": "a calculated one from the Alexandria database"}, "ground_state": {"method": "r²SCAN", "program": "our DFT code", "energy_above_hull_meV_per_atom": 28, "magnetic_order": "none"}, "notes_on_the_results": {"notes": ["Within 1.5 eV of the Fermi level the density of states, per eV and atom and averaged over about 0.1 eV, is highest (0.69) at −1.20 eV. It stays above half of that from −2.08 to +0.33 eV, which reaches beyond those 1.5 eV. Within 1.5 eV of the Fermi level it is lowest (0.28) at +0.55 eV."]}, "run_times": {"this_property": ["Our DFT code, r²SCAN single point with density of states, 2 runs (8 atoms, 405 k-points, 2,304-point k-mesh for the density of states): 24 s each on 16 vCPUs (AMD EPYC).", "Of these, the runs added for the analysis of the shells (methods run: r²SCAN) used 6.4 vCPU-minutes.", "Of these, the runs added for the analysis of the Fermi level (methods run: r²SCAN) used 6.4 vCPU-minutes.", "A calculation may also rest on runs that weren't added for it."]}}